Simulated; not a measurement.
{"fragment": "Al(CH3CH(CH2)CH3)2Cp", "formula": "AlC13H23", "abbreviations": {"CH3CH(CH2)CH3": "isobutyl, C4H9", "Cp": "cyclopentadienyl, C5H5"}, "face": "CoAl(110)", "about": "Part of a network of reactions for the thermal atomic layer deposition of CoAl on itself. The slab was cut from the crystal at rev-vdW-DF2's lattice (a = 2.839 Å), and is 6.2 Å thick, with its lowest 50% of atoms held and Al and Co outermost. It's the face that NiAl and RhAl have lowest in rev-vdW-DF2, and its surface energy is 5% above that of CoAl's own lowest, (210), at the middle of the film's range of chemical potentials. In rev-vdW-DF2's tests of this slab with Cl, CO and an adatom, a finer k-mesh than the energies' moved an energy of adsorption by up to 0.02 eV (0.8%), a wider cell (where the site was the same) by 0.006 eV (0.3%), and more held layers by 0.04 eV (1.9%), where the percentages are of those energies' mean size. The clean slab has no moment in rev-vdW-DF2, but r²SCAN+rVV10 has a magnetic state that is 41 meV an atom lower, which isn't used.", "method": "Plane-wave PAW DFT. rev-vdW-DF2 made the structures and vibrations, from starts that learned potentials proposed, and r²SCAN+rVV10, optB88-vdW and RPBE are single points on those structures. optB88-vdW is close kin to rev-vdW-DF2, so their agreement shows little, and RPBE has no dispersion, so it binds large fragments too weakly. A star marks what is adsorbed. Each fragment is alone in its cell on a clean face, where a film that grows is crowded and rough. Energies are electronic, with no zero-point energy unless they say so. The slab is Al56Co56, with its lowest 56 atoms held, in a cell of 1.60 nm² by 25 Å, with a dipole correction. Its k-mesh is 2×2 shifted for structures and 2×2 shifted for energies, which are extrapolated from a Gaussian smearing of 0.2 eV. Each energy had a search for lower electronic states. rev-vdW-DF2's also tested for a magnet, and the other methods have spin only where it found one. Free molecules and solids were relaxed in rev-vdW-DF2 too, in cells and meshes of their own, and each method has one cutoff for them and the slab. Atoms count as bonded within 1.22 times the sum of their covalent radii plus 0.1 Å, and hollows of different stacking aren't told apart. Wavenumbers are with the slab held still, so by the reduced mass the stretch of a bond to one of its atoms is too low, by up to about half where that atom is much the lighter.", "search": "The learned potential PET-MAD relaxed 112 starts, which were made by docking it at random sites. It then tried 96 changes to the lowest. Another learned potential relaxed 144 more starts. DFT relaxed 5 of the proposed structures. Its state came from none of those searches' starts, but from a second search or a saddle's descent.", "known_errors": ["Against 9 binding energies of H, O and small molecules on Ru, Rh and Ir, derived from measurements, the mean absolute error was 0.33 eV (29% of the mean size) in rev-vdW-DF2, 0.49 (43%) in r²SCAN+rVV10, 0.33 (29%) in optB88-vdW and 0.29 (25%) in RPBE. In rev-vdW-DF2, all of them were too strong. RPBE's error is mostly that of NH₃ and two alkanes, which it binds too weakly or not at all. In rev-vdW-DF2, 7 differences between them of over 0.2 eV (0.61 on average) were 25% off, and 100% had the right sign. So rev-vdW-DF2 missed our pass mark (0.2 eV and 25%, with differences under 50% off and 85% right in sign). Trends between faces are barely tested. No measured case had a halogen, a precursor or a large ligand, or was on Mo or a compound.", "In all 26 whole reactions that were checked against tabulated enthalpies (of metal halides, carbonyls and RuO₄), all four methods put the way from the gaseous precursor to the film too far uphill, by a mean 1.6 to 1.9 eV a molecule (47% to 57% of the mean size). Their spread doesn't show this error, and how it's shared among the steps is unknown.", "A random 75 early fragments were searched again, about three times as hard and from another seed. In rev-vdW-DF2 that found a state over 0.1 eV lower (3% of a mean formation energy) in 6 of them, by at most 0.8 eV. The larger ones among them had had about 50 to 65 starts on PET-MAD, where later ones have 112."], "first_starts_that_became_something_else_on_PET-MAD": {"Al(CH3CH(CH2)CH3)2* + (Cp)*": 8, "Al(CH3CH(CH2)CH3)(Cp)* + CH3CH(CH2)CH3*": 2}, "adsorption_energy_eV": {"reaction": "Al(CH3CH(CH2)CH3)2Cp(g) → Al(CH3CH(CH2)CH3)2(Cp)*", "rev-vdW-DF2": -3.17, "r²SCAN+rVV10": -3.75, "optB88-vdW": -2.9, "RPBE": -0.48, "range": "3.27 eV, 127% of their mean size (0.85 eV without RPBE)", "signs": "agree"}, "formation_energy_eV": {"reaction": "Al(solid) + 13 CH4(g) → Al(CH3CH(CH2)CH3)2(Cp)* + 14.5 H2(g)", "rev-vdW-DF2": 7.72, "r²SCAN+rVV10": 8.52, "optB88-vdW": 7.76, "RPBE": 12.38, "range": "4.66 eV, 51% of their mean size (0.80 eV without RPBE)", "signs": "agree"}, "desorption": {"about": "Whole, by detailed balance with an ideal gas, assuming that every collision sticks with no barrier, on 15 sites a nm². It may react sooner. The adsorbate's atoms vibrate harmonically on a rigid slab, with imaginary modes and those under 50 cm⁻¹ raised to that, which understates the entropy of what is loosely bound.", "°C": [200, 300, 400], "rev-vdW-DF2_zero_point_change_on_adsorbing_eV": -0.07, "free_energy_of_adsorption_at_10_Pa_eV": {"rev-vdW-DF2": [-1.56, -1.21, -0.86], "r²SCAN+rVV10": [-2.13, -1.78, -1.43], "optB88-vdW": [-1.28, -0.93, -0.59]}, "log10_rate_constant_per_s": {"rev-vdW-DF2": [-12.9, -6.9, -2.8], "r²SCAN+rVV10": [-18.9, -11.9, -7.1], "optB88-vdW": [-9.9, -4.5, -0.7], "range": [9.0, 7.4, 6.4]}, "unbound_at_this_structure_or_too_weakly_bound_for_a_rate_in": ["RPBE"]}, "in_rev-vdW-DF2": {"bonded": "Al to 2 Al and 2 Co; C to 1 Co (×3); H to 1 Co; C to 1 Al and 1 Co (×2); C to 1 Al", "bonds_to_the_slab_Å": {"Al1–Co(s)": [2.37, 2.53], "Al1–Al(s)": [2.57, 2.95], "C2–Co(s)": [2.11], "H6–Co(s)": [1.79], "C28–Co(s)": [2.07], "C30–Co(s)": [2.06], "C30–Al(s)": [2.53], "C32–Co(s)": [2.12], "C32–Al(s)": [2.37], "C34–Co(s)": [2.05], "C36–Al(s)": [2.28]}, "own_bonds_Å": {"Al1–C2": 2.5, "C2–C5": 1.55, "C5–H6": 1.15, "C5–C7": 1.53, "C5–C11": 1.52, "Al1–C15": 1.99, "C15–C18": 1.54, "C18–C20": 1.53, "C18–C24": 1.53, "C28–C30": 1.45, "C30–C32": 1.5, "C32–C34": 1.45, "Al1–C36": 2.22, "C28–C36": 1.52, "C34–C36": 1.52}, "bader_charge_e": -0.73, "bader_charges_e": {"Al1": 1.93, "C2": -0.33, "C5": 0.06, "C7": 0.02, "C11": 0.01, "C15": -0.66, "C18": 0.09, "C20": 0.02, "C24": 0.03, "C28": -0.2, "C30": -0.23, "C32": -0.31, "C34": -0.17, "C36": -0.68}, "work_function_eV": {"clean": 5.01, "with_it": 4.22}, "d_band_centre_of_the_bonded_atoms_when_clean_eV": -0.72, "largest_move_of_a_slab_atom_Å": 0.23, "wavenumbers_cm-1": "30 45 60 64 81 94 107 125 145 153 175 180 192 201 224 229 237 247 252 265 301 312 351 358 364 379 390 405 422 523 527 563 613 636 654 722 731 803 807 823 842 848 857 895 908 913 922 931 936 938 939 952 969 996 1028 1034 1045 1051 1052 1112 1142 1143 1153 1155 1185 1211 1232 1249 1283 1290 1294 1299 1314 1341 1343 1350 1360 1367 1379 1384 1414 1424 1426 1436 1439 1444 1446 1450 2356 2702 2839 2853 2876 2901 2908 2908 2918 2919 2923 2960 2967 2983 2984 2990 2996 2998 3000 3020 3024 3036 3058", "poses_and_their_eV_above_it_on_the_structures_mesh": [["Al to 2 Al and 2 Co; C to 1 Co (×3); H to 1 Co; C to 1 Al and 1 Co (×2); C to 1 Al", 0.0], ["Al to 2 Al and 2 Co; H to 1 Co; C to 1 Al and 1 Co (×2); C to 1 Co (×2); C to 1 Al", 0.16], ["Al to 2 Al and 2 Co; H to 1 Co; C to 1 Al; C to 1 Co (×2); C to 1 Al and 1 Co (×2)", 0.22], ["Al to 2 Al and 2 Co; H to 1 Co; C to 1 Al and 1 Co (×2); C to 1 Co (×2); C to 1 Al", 0.22], ["Al to 1 Al and 1 Co; C to 1 Co; C to 1 Al and 1 Co (×3); C to 1 Al", 0.32]], "structure_Å": "Al1 0.00 0.00 1.81; C2 -2.12 -1.31 1.95; H3 -1.44 -1.07 2.81; H4 -2.87 -0.52 2.07; C5 -2.82 -2.59 2.46; H6 -3.38 -3.15 1.62; C7 -3.94 -2.25 3.45; H8 -4.46 -3.15 3.79; H9 -4.68 -1.57 3.00; H10 -3.51 -1.74 4.34; C11 -1.86 -3.60 3.08; H12 -2.35 -4.55 3.30; H13 -1.46 -3.18 4.02; H14 -0.99 -3.82 2.43; C15 0.89 -0.54 3.51; H16 0.92 -1.65 3.50; H17 0.28 -0.26 4.39; C18 2.32 -0.01 3.71; H19 2.91 -0.24 2.80; C20 2.33 1.51 3.89; H21 1.92 2.01 2.99; H22 1.72 1.80 4.76; H23 3.35 1.89 4.04; C24 3.03 -0.70 4.88; H25 4.06 -0.34 5.00; H26 2.49 -0.51 5.83; H27 3.06 -1.79 4.73; C28 -0.87 3.11 1.87; H29 0.06 3.44 2.35; C30 -1.99 4.03 1.80; H31 -1.97 5.01 2.28; C32 -3.24 3.22 1.79; H33 -4.14 3.60 2.30; C34 -2.87 1.82 1.90; H35 -3.55 1.17 2.46; C36 -1.38 1.71 2.16; H37 -1.21 1.47 3.24; Al(s) 1.12 -2.01 -0.03; Al(s) -1.19 1.28 -0.07; Co(s) -1.26 -1.26 0.02; Co(s) 1.14 0.45 -0.22; Co(s) -3.50 -2.83 -0.14; Co(s) -1.18 3.76 -0.08; Al(s) -3.56 4.62 -0.09; Co(s) -3.49 2.16 -0.03"}, "doubts": ["Some of these results are doubtful; see the notes after them."], "notes_on_the_results": {"doubts": ["It had the program's warning on its electronic state: unconfirmed nonmagnetic state.", "It has a ring that lies on the slab, and holds its Al by only one carbon, so it's well on the way to splitting."]}, "run_times": ["a search for a fragment's poses with the learned potential PET-MAD (149 atoms): 2,508 s on 16 vCPUs (AMD EPYC).", "relaxations with a learned potential, and not DFT (149 atoms): 51 s on one shared H100.", "rev-vdW-DF2 relaxation of a slab, 6 runs (112 to 149 atoms): 90 to 1,041 s each on 16 vCPUs (AMD EPYC, AMD EPYC 9755, Intel Xeon).", "rev-vdW-DF2 single point on a slab, with a search for lower electronic states, 3 runs (112 to 149 atoms): 39 to 3,276 s each on 16 vCPUs (AMD EPYC, AMD EPYC 9755).", "r²SCAN+rVV10 single point on a slab, with a search for lower electronic states, 2 runs (112 to 149 atoms): 229 to 361 s each on 16 vCPUs (AMD EPYC, AMD EPYC 9755).", "optB88-vdW single point on a slab, with a search for lower electronic states, 2 runs (112 to 149 atoms): 59 to 118 s each on 16 vCPUs (AMD EPYC, AMD EPYC 9755).", "RPBE single point on a slab, with a search for lower electronic states, 2 runs (112 to 149 atoms): 37 to 86 s each on 16 vCPUs (AMD EPYC, AMD EPYC 9755).", "rev-vdW-DF2 force constants of an adsorbate by finite differences in the DFT code, 7 runs (149 atoms): 1,535 to 4,026 s each on 16 vCPUs (AMD EPYC 9755)."]}